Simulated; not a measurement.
{"formula": "HgIn2Se4", "space_group": "I-4", "property": "relaxed structure and ground state", "method": {"name": "r²SCAN", "program": "ABINIT 10.8.3", "in_general": "The crystal is relaxed with density functional theory in ABINIT, a plane-wave PAW code, using r²SCAN, a meta-GGA functional, with spin. DFT starts from a learned potential's guess (PET-MAD or PET-OMat) where that lies near the starting structure, and from the starting structure too where the guess goes far. A few collinear magnetic orders are tried wherever a moment survives, and the relaxation keeps the starting symmetry unless such an order lowers it. All this is at 0 K, for perfectly ordered crystals, without zero-point energy, spin–orbit coupling, a Hubbard U or long-range dispersion forces. ABINIT's PAW files are the JTH set, which was made with PBE."}, "structure": {"cell": {"a": 5.946, "c": 11.65}, "sites": [["Hg", "2a", 0, 0, 0], ["In", "2b", 0, 0, 0.5], ["In", "2c", 0, 0.5, 0.25], ["Se", "8g", 0.2254, 0.2625, 0.6375]], "relaxed_in": "r²SCAN", "starting_structure": "a measured one from the Crystallography Open Database", "before_relaxation": {"space_group": "I-4", "cell": {"a": 5.764, "c": 11.8}, "sites": [["Hg", "2a", 0, 0, 0], ["In", "2b", 0, 0, 0.5], ["In", "2c", 0, 0.5, 0.25], ["Se", "8g", 0.23, 0.27, 0.637]]}}, "values": {"volume_Å3_per_atom": 29.42, "density_g_per_cm3": 6.02, "formation_energy_eV_per_atom": -0.593, "band_gap_eV": 1.03, "least_direct_gap_eV": 1.03, "magnetic_order": "none"}, "measured": ["Measured at an unlisted temperature: a = 5.764 Å and c = 11.800 Å (Hahn et al., Zeitschrift für anorganische und allgemeine Chemie 279, 241, 1955; COD 1537377). The relaxed volume is 5.1% larger. In the measured cell, the relaxed fractional coordinates put every atom within 0.06 Å of its measured place."], "notes_on_the_results": {"notes": ["Relaxed HgIn₂Se₄: space group I-4, 7 atoms in the primitive cell, 29.42 Å³ per atom, 6.02 g/cm³", "Neighbours: Hg has 4 Se at 2.69 Å [HgSe₄ tetrahedron]. In1 has 4 Se at 2.61 Å [InSe₄ tetrahedron, angles 104 to 112°]. In2 has 4 Se at 2.61 Å [InSe₄ tetrahedron, angles 105 to 120°]. Se has 2 In at 2.61 Å and 1 Hg at 2.69 Å.", "Formation energy: −0.593 eV per atom, from solid Hg (space group R-3m), fcc In (space group Fm-3m) and trigonal Se (space group P3_121).", "Magnetism: no moments survive from a start with parallel spins.", "Band gap (r²SCAN): 1.03 eV, direct, at Γ."]}, "run_times": {"this_calculation": ["ABINIT, r²SCAN single point, 2 runs (7 atoms): 1.9 min (3×3×3 k-mesh, spin-polarised, light settings) and 2.1 min (5×5×5 k-mesh) on 16 vCPUs (AMD EPYC).", "The learned potential PET-OMat, finite-difference Hessian to precondition DFT's relaxation (7 atoms): 11 s on 4 vCPUs (AMD EPYC).", "ABINIT, r²SCAN relaxation (7 atoms, 3×3×3 k-mesh, 3 steps): 4.3 min on 16 vCPUs (AMD EPYC).", "ABINIT, r²SCAN single point with band energies (7 atoms, 4×4×4 k-mesh, bands at 65 k-points): 2.8 min on 16 vCPUs (AMD EPYC).", "Together these used 3.0 vCPU-hours."]}}